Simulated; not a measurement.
{"formula": "Fe2GeO4", "space_group": "I4_1/a", "property": "infrared spectrum", "method": {"name": "r²SCAN+U (U = 2.5 eV on Fe), from the harmonic vibrations at Γ and the Born charges, with those charges from Berry phases, and with the electronic permittivity in PBEsol+U (U = 3.5 eV on Fe)", "program": "dft", "known_error": "In our tests of r²SCAN on 200 measured infrared and Raman lines of 41 crystals, half of the frequencies were within 1.6% and nine in ten within 7%, soft ones worst, but no intensity was compared with a measurement; none of those tests was on a magnet."}, "notes": ["By symmetry, the optical modes are 3Ag + 4Bg + 4Eg, seen in Raman spectra alone; 6Au + 6Eu, seen in infrared spectra alone; and 6Bu, seen in neither.", "Only a few kinds of bond are examined in naming a mode's motion, so it may also stretch others.", "The magnetic order has less symmetry than the atoms, and the modes are averaged over its domains, so any splitting that it causes is left out.", "The lines are at their harmonic, transverse frequencies. Stability away from Γ wasn't calculated. Intensities are areas, averaged over directions and for a mole of the formula as it's written. A relative one has the largest as 100, and is null where symmetry forbids the line. Brackets give the direction of the field that is absorbed. Only the main shares of the kinetic energy are given.", "The remaining notes are on the crystal's structure and ground state.", "In our tests on oxides, the gap in r²SCAN with a U missed measured ones by 0.5 eV on average, and was about as often too wide as too narrow.", "r²SCAN+U can choose the wrong magnetic order, or give one to a crystal that really has none.", "With a U, an order of the d orbitals can distort a crystal far more than it really does."], "caution": "Some of these results are doubtful; see the notes after them.", "values": {"infrared_active_lines": 12, "strongest_line_cm-1": 659, "its_intensity_km_per_mol": 1299, "total_intensity_km_per_mol": 4213, "highest_polar_longitudinal_frequency_cm-1": 743, "lines": [{"frequency_cm-1": 147, "symmetry": "Eu (⊥ c)", "relative_intensity": 0, "raman_active": false, "kinetic_energy": "Fe 93%"}, {"frequency_cm-1": 148, "symmetry": "Bu", "relative_intensity": null, "raman_active": false, "kinetic_energy": "Fe 92%"}, {"frequency_cm-1": 172, "symmetry": "Eu (⊥ c)", "relative_intensity": 1, "raman_active": false, "kinetic_energy": "Fe 72%, Ge 20%"}, {"frequency_cm-1": 177, "symmetry": "Au (∥ c)", "relative_intensity": 0, "raman_active": false, "kinetic_energy": "Fe 71%, Ge 21%"}, {"frequency_cm-1": 199, "symmetry": "Bg", "relative_intensity": null, "raman_active": true, "kinetic_energy": "Ge 71%, O 29%", "motion": "shifts GeO₄ groups"}, {"frequency_cm-1": 202, "symmetry": "Eg", "relative_intensity": null, "raman_active": true, "kinetic_energy": "Ge 72%, O 28%", "motion": "shifts GeO₄ groups"}, {"frequency_cm-1": 210, "symmetry": "Au (∥ c)", "relative_intensity": 0, "raman_active": false, "kinetic_energy": "Fe 98%"}, {"frequency_cm-1": 211, "symmetry": "Bu", "relative_intensity": null, "raman_active": false, "kinetic_energy": "Fe 99%"}, {"frequency_cm-1": 225, "symmetry": "Eg", "relative_intensity": null, "raman_active": true, "kinetic_energy": "O 99%", "motion": "turns GeO₄ groups"}, {"frequency_cm-1": 264, "symmetry": "Ag", "relative_intensity": null, "raman_active": true, "kinetic_energy": "O 100%", "motion": "turns GeO₄ groups"}, {"frequency_cm-1": 292, "symmetry": "Au (∥ c)", "relative_intensity": 34, "raman_active": false, "kinetic_energy": "Fe 57%, O 34%", "motion": "stretches Fe–O"}, {"frequency_cm-1": 296, "symmetry": "Eu (⊥ c)", "relative_intensity": 68, "raman_active": false, "kinetic_energy": "Fe 57%, O 32%", "motion": "stretches Fe–O"}, {"frequency_cm-1": 297, "symmetry": "Bu", "relative_intensity": null, "raman_active": false, "kinetic_energy": "Fe 99%"}, {"frequency_cm-1": 299, "symmetry": "Bg", "relative_intensity": null, "raman_active": true, "kinetic_energy": "O 99%", "motion": "bends GeO₄ groups"}, {"frequency_cm-1": 299, "symmetry": "Ag", "relative_intensity": null, "raman_active": true, "kinetic_energy": "O 100%", "motion": "bends GeO₄ groups"}, {"frequency_cm-1": 355, "symmetry": "Eu (⊥ c)", "relative_intensity": 0, "raman_active": false, "kinetic_energy": "O 91%", "motion": "turns GeO₄ groups"}, {"frequency_cm-1": 364, "symmetry": "Bu", "relative_intensity": null, "raman_active": false, "kinetic_energy": "O 92%", "motion": "turns GeO₄ groups"}, {"frequency_cm-1": 376, "symmetry": "Eu (⊥ c)", "relative_intensity": 49, "raman_active": false, "kinetic_energy": "O 51%, Fe 25%, Ge 24%", "motion": "bends GeO₄ groups"}, {"frequency_cm-1": 380, "symmetry": "Au (∥ c)", "relative_intensity": 23, "raman_active": false, "kinetic_energy": "O 48%, Fe 27%, Ge 25%", "motion": "bends GeO₄ groups"}, {"frequency_cm-1": 457, "symmetry": "Bg", "relative_intensity": null, "raman_active": true, "kinetic_energy": "O 85%, Ge 15%", "motion": "bends GeO₄ groups"}, {"frequency_cm-1": 461, "symmetry": "Bu", "relative_intensity": null, "raman_active": false, "kinetic_energy": "O 99%", "motion": "bends GeO₄ groups"}, {"frequency_cm-1": 465, "symmetry": "Au (∥ c)", "relative_intensity": 0, "raman_active": false, "kinetic_energy": "O 98%", "motion": "bends GeO₄ groups"}, {"frequency_cm-1": 467, "symmetry": "Eg", "relative_intensity": null, "raman_active": true, "kinetic_energy": "O 87%", "motion": "bends GeO₄ groups"}, {"frequency_cm-1": 641, "symmetry": "Eg", "relative_intensity": null, "raman_active": true, "kinetic_energy": "O 86%", "motion": "stretches Ge–O antisymmetrically"}, {"frequency_cm-1": 650, "symmetry": "Bg", "relative_intensity": null, "raman_active": true, "kinetic_energy": "O 87%", "motion": "stretches Ge–O antisymmetrically"}, {"frequency_cm-1": 659, "symmetry": "Eu (⊥ c)", "relative_intensity": 100, "raman_active": false, "kinetic_energy": "O 84%, Ge 15%", "motion": "stretches Ge–O antisymmetrically"}, {"frequency_cm-1": 662, "symmetry": "Au (∥ c)", "relative_intensity": 47, "raman_active": false, "kinetic_energy": "O 85%, Ge 15%", "motion": "stretches Ge–O antisymmetrically"}, {"frequency_cm-1": 720, "symmetry": "Bu", "relative_intensity": null, "raman_active": false, "kinetic_energy": "O 99%", "motion": "stretches Ge–O symmetrically"}, {"frequency_cm-1": 739, "symmetry": "Ag", "relative_intensity": null, "raman_active": true, "kinetic_energy": "O 100%", "motion": "stretches Ge–O symmetrically"}]}, "structure": {"origin_choice": 2, "cell": {"a": 5.953, "c": 8.469}, "sites": [["Fe", "8c", 0, 0, 0], ["Ge", "4b", 0, 0.25, 0.625], ["O", "16f", 0.0054, 0.0062, 0.7463]], "relaxed_in": "r²SCAN+U (U = 2.5 eV on Fe)", "starting_structure": "a measured one from the Crystallography Open Database"}, "measured": ["The measured highest Raman-active phonon that isn't an LO mode is 756 cm⁻¹, by Raman spectroscopy, on a single crystal (quoted by Ambrosetti and Bini, Molecules, 2022).", "A measured frequency includes anharmonicity, which a harmonic one leaves out, and a mode that the measurement doesn't see can lie higher."], "ground_state": {"method": "r²SCAN+U", "program": "dft", "energy_above_hull_meV_per_atom": 0, "magnetic_order": "antiferromagnetic"}, "notes_on_the_results": {"notes": ["HSE06 gave no electronic permittivity. The electrons, or their response, did not reach self-consistency. So PBEsol stood in for HSE06, with a U of 3.5 eV on Fe. In our tests PBEsol+U's value was 8 to 34% above HSE06's in seven magnets, and 81% in one with a narrow gap, so it doesn't compare well with another crystal's in HSE06.", "The Born charges, as means over directions and each element's atoms, are 2.35 for Fe, 3.45 for Ge and −2.03 for O. A line's dipole needn't follow from the mean Born charges, since their principal values run from −2.62 to −1.71 for O. A flat surface's strongest phonon polariton, at which the permittivity is −1, lies at 727 cm⁻¹.", "The remaining notes are on the crystal's structure and ground state.", "The crystal's structure is within 0.1 Å of space group Fd-3m.", "The crystal's relaxation began in space group Fd-3m with 14 atoms in the primitive cell, and didn't keep that symmetry.", "Learned potentials relaxed some other structures of this formula and put them higher, and DFT didn't calculate them, so one may still be lower.", "The lowest calculated mixture of competing phases rests on the fitted energy of Fe, with which that metal's compounds are usually off by 0.1 eV for each of its atoms, and seldom by over 0.3. Alloys and other metal-rich compounds of Fe are left out in r²SCAN+U, and one of them might lower the mixture."]}, "run_times": {"this_property": ["r²SCAN+U finite-difference Γ-point phonons with their ground state (28 atoms, 72 k-points, spin-polarised): 84 s on one H100 GPU.", "r²SCAN+U single point with Berry-phase polarisation, 22 runs (28 atoms, 100 k-points, spin-polarised): 89 s to 27 min each on 4 vCPUs, summing to 2.8 h.", "r²SCAN+U single point with Berry-phase polarisation, 6 runs (28 atoms, 100 k-points, spin-polarised): 6 to 7 s each on one H100 GPU, summing to 39 s.", "r²SCAN+U single point with Berry-phase polarisation, 15 runs (28 atoms, 100 k-points, spin-polarised): 54 s to 3.2 min each on 16 vCPUs, summing to 24 min.", "HSE06 single point (28 atoms, 18 k-points, spin-polarised): 9.5 min on 16 vCPUs (AMD EPYC).", "HSE06 DFPT permittivity and Born charges with their ground state, stopped by an error, 2 runs (28 atoms, 18 k-points, spin-polarised): 18 min each on 32 vCPUs (Intel Xeon).", "PBEsol+U single point, 2 runs (28 atoms, 32 k-points, spin-polarised): 22 to 35 s each on 4 vCPUs (AMD EPYC).", "PBEsol+U search for the lowest filling of the orbitals (28 atoms, 8 k-points, spin-polarised, light settings): 60 s on 4 vCPUs (AMD EPYC).", "PBEsol+U single point (28 atoms, 150 k-points, spin-polarised): 79 s on 4 vCPUs (Intel Xeon 6975P-C).", "PBEsol+U single point with band energies (28 atoms, 150 k-points, bands at 77 k-points, spin-polarised): 57 s on 16 vCPUs (AMD EPYC).", "PBEsol+U single point with band energies (28 atoms, 150 k-points, bands at 33 k-points, spin-polarised): 2.3 min on 4 vCPUs (Intel Xeon 6975P-C).", "PBEsol+U DFPT permittivity and Born charges with their ground state (28 atoms, 72 k-points, 288-point k-mesh for the field's response in a reduced basis, spin-polarised): 8.8 min on one H100 GPU.", "Together these used 40 vCPU-hours and 11 min of an H100."]}}